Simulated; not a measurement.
{"formula": "Ag2CO3", "space_group": "P2_1/m", "property": "large polarons", "method": {"name": "r²SCAN, by Fröhlich's model and Feynman's solution of it, from the band masses, the Born charges and the vibrations at Γ", "program": "dft", "known_error": "In our tests on six simple semiconductors and halides, the electrons' coupling lay within 20% of the value that follows from measurements in five (listed by Devreese, arXiv:cond-mat/0004497) and was half of it in CuCl (whose measured phonon we took from memory), and holes, edges of d or f bands and compounds of Pb, Bi or Po weren't tested."}, "notes": ["Masses are in electron masses, at the polar phonons' energy from each band edge, and α is the Fröhlich coupling. The model leaves out short-range forces, which can trap a carrier whatever its α.", "Here k is in the reciprocal vectors of the cell that is given.", "The remaining notes are on the crystal's structure and ground state.", "r²SCAN puts Cu's and Ag's filled d levels too high, so such a compound's gap is typically 0.8 to 1.5 eV too narrow, and can close."], "caution": "Some of these results are doubtful; see the notes after them.", "structure": {"cell": {"a": 3.181, "b": 9.642, "c": 4.904, "beta": 93.62}, "sites": [["Ag", "4f", 0.236, 0.0716, 0.2007], ["C", "2e", 0.797, 0.25, 0.7148], ["O", "2e", 0.9738, 0.25, 0.9603], ["O", "4f", 0.2906, 0.6348, 0.4068]], "relaxed_in": "r²SCAN", "starting_structure": "a measured one from the Crystallography Open Database"}, "values": {"electron_frohlich_coupling": null, "electron_polaron_binding_meV": null, "electron_polaron_mass_m_e": null, "hole_frohlich_coupling": null, "hole_polaron_binding_meV": null, "hole_polaron_mass_m_e": null, "mean_longitudinal_polar_phonon_meV": null}, "ground_state": {"method": "r²SCAN", "program": "dft", "energy_above_hull_meV_per_atom": 0, "magnetic_order": "none"}, "notes_on_the_results": {"notes": ["A polar vibration is so soft that the coupling depends on small errors in the forces. The lowest polar one lies at 17 cm⁻¹, and its kinetic energy is 97% Ag.", "ε∞ is 4.23 and ε₀ is 12.5, and 1/ε∞ − 1/ε₀, as a mean over directions, is 0.155. The longitudinal polar modes that screen most lie between 9 and 170 meV. One mean stands for them only roughly. Of all this, only ε∞ counts as a value.", "Electrons, at Γ: the conductivity mass is 0.72, and α uses ⟨√m⟩² = 0.82. Summed over the polar modes, α is 3.92, and with a mean phonon of 23 meV the length √(ħ/2mω) is 14.2 Å. The polaron is bound by 95.0 meV, and its mass is 2.3. With the band's anisotropy, the coupling is taken to add to the polaron's mass as α = 4.58 would in a round band. By direction and band, the masses run from about 0.38 to 1.9 or more, so one mass stands for them only roughly. None of these numbers for the electrons counts as a value, since they rest on that soft vibration.", "Holes, at the zone-boundary point k = (0, 0, 0.5): the conductivity mass is 1.2, and α uses ⟨√m⟩² = 1.6. Summed over the polar modes, α is 5.63, and with a mean phonon of 22 meV the length √(ħ/2mω) is 10.5 Å. The polaron is bound by 138 meV, and its mass is 25. With the band's anisotropy, the coupling is taken to add to the polaron's mass as α = 7.46 would in a round band. By direction and band, the masses run from about 0.76 to 17 or more, so one mass stands for them only roughly. The polaron's binding and mass are unsure, since so strongly coupled a carrier may well trap itself and hop, which a large polaron's model doesn't describe. None of these numbers for the holes counts as a value, since they rest on that soft vibration.", "The lowest vibration at Γ, at 17 cm⁻¹, is too near zero to tell whether the crystal would distort.", "With so narrow a calculated gap, ε∞ and a light band's mass can be far off, and the polarons' values with them."]}, "run_times": {"this_property": ["r²SCAN DFPT Γ-point phonons, permittivity and Born charges with their ground state (12 atoms, 96 k-points, 384-point k-mesh for the field's response in a reduced basis): 5.2 min on 16 vCPUs (Intel Xeon).", "r²SCAN single point with band energies, 2 runs (12 atoms, 160 k-points, bands at 105 k-points): 4 s each on 16 vCPUs (AMD EPYC).", "r²SCAN single point with band energies, 3 runs (12 atoms, 160 k-points): from 24 s (bands at 16 k-points) to 27 s (bands at 40 k-points) on 4 vCPUs (Intel Xeon), summing to 77 s.", "Together these used 90 vCPU-minutes."]}}